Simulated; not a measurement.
{"series": "Loss of PMe3 from MCp(CO)(PMe3) as a neutral molecule, in the gas", "what_changes": "the central atom, M", "about": "These values are gathered from the members' own records, and the series may have further members that aren't given here. A pair of members is compared in the methods that have both. The methods disagree on it if two put it in opposite orders, each by more than any stated margin, and it's otherwise too close to tell if one is within that margin. Signs are counted likewise. A percentage is null where the mean size is within the margin. Agreement between methods doesn't show that they're right.", "quantities": [{"quantity": "the reaction's enthalpy at 298 K, in kJ/mol", "methods_and_checks": ["Single points, in Gaussian bases, on PBE0-D3(BJ) structures, with shared vibrational and spin–orbit terms. CCSD(T) is in a triple-zeta basis, with MP2's correction to quadruple zeta. A member may never have been made. The check that follows covers only the members that are marked as within it. On 25 measured binding enthalpies of neutral ligands (mostly CO on transition metals, and amines and ethers on group 13), ωB97M-V is off by a mean of 13 kJ/mol (12%), and misses the marks that were set beforehand."], "members": [{"member": "RhCp(CO)(PMe3)", "note": "The DFT code warned of RhCp(CO) in r²SCAN-D4 (changed spin), so that method's value is less sure. In ωB97M-V the triplet of RhCp(CO) is only 9 kJ/mol higher, which is too little to be sure of its spin.", "ωB97M-V": 241.4, "PBE0-D3(BJ)": 255.7, "r²SCAN-D4": 260.5, "ωB97M(2)": 267.9, "CCSD(T)": 260.1}, {"member": "IrCp(CO)(PMe3)", "note": "In ωB97M-V the broken-symmetry singlet (a mixture of spins, with ⟨S²⟩ = 0.63 in ωB97M-V) of IrCp(CO) is only 8 kJ/mol higher, which is too little to be sure of its spin.", "ωB97M-V": 296.0, "PBE0-D3(BJ)": 304.6, "r²SCAN-D4": 296.0, "ωB97M(2)": 323.1, "CCSD(T)": 311.6}], "agreement": {"margin": 4.0, "all methods": {"on_each_member's_sign": {"agree": 2, "disagree": 0}, "on_each_pair's_order": {"agree": 1, "disagree": 0}}, "PBE0-D3(BJ) against ωB97M-V": {"on_each_member's_sign": {"agree": 2, "disagree": 0}, "on_each_pair's_order": {"agree": 1, "disagree": 0}, "mean_difference": 11.5, "mean_absolute_difference_as_percent_of_the_mean_size": 4.3, "mean_absolute_difference_in_changes_between_members_as_percent_of_their_mean_size": 10.4}, "r²SCAN-D4 against ωB97M-V": {"on_each_member's_sign": {"agree": 2, "disagree": 0}, "on_each_pair's_order": {"agree": 1, "disagree": 0}, "mean_difference": 9.55, "mean_absolute_difference_as_percent_of_the_mean_size": 3.6, "mean_absolute_difference_in_changes_between_members_as_percent_of_their_mean_size": 35.0}, "ωB97M(2) against ωB97M-V": {"on_each_member's_sign": {"agree": 2, "disagree": 0}, "on_each_pair's_order": {"agree": 1, "disagree": 0}, "mean_difference": 26.8, "mean_absolute_difference_as_percent_of_the_mean_size": 10.0, "mean_absolute_difference_in_changes_between_members_as_percent_of_their_mean_size": 1.1}, "CCSD(T) against ωB97M-V": {"on_each_member's_sign": {"agree": 2, "disagree": 0}, "on_each_pair's_order": {"agree": 1, "disagree": 0}, "mean_difference": 17.2, "mean_absolute_difference_as_percent_of_the_mean_size": 6.4, "mean_absolute_difference_in_changes_between_members_as_percent_of_their_mean_size": 5.7}}}, {"quantity": "the length of the bond that breaks, in Å", "methods_and_checks": ["Relaxed in PBE0-D3(BJ), in the DFT code. On 33 measured gas-phase bond lengths, PBE0-D3(BJ) is off by a mean of 0.009 Å (0.5%), and passes the marks that were set beforehand."], "members": [{"member": "RhCp(CO)(PMe3)", "PBE0-D3(BJ)": 2.219}, {"member": "IrCp(CO)(PMe3)", "PBE0-D3(BJ)": 2.219}]}]}